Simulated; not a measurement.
{"formula": "CaPd3Bi2", "space_group": "C2/m", "property": "electric field gradients and quadrupole couplings", "method": {"name": "r²SCAN", "program": "our DFT code", "known_error": "In our tests on 74 crystals, 83 quadrupole couplings of various elements lay typically 10% from the measured ones, and within 25% four times in five, though small ones can be far off."}, "notes": ["The gradients are for atoms at rest. Vzz is the tensor's principal value of largest size. A coupling is the size of eQVzz/h, for the isotope's tabulated quadrupole moment Q (Stone, IAEA, INDC(NDS)-0833, 2021, and for Bi arXiv:2503.19488). A site's number counts its element's sites in the structure's order. The gradients are calculated with harder PAW data than usual, which can change the gradients at elements other than Bi by about a tenth.", "Spin–orbit coupling is left out, which can move the gradients at and beside Bi. In our tests it moved some heavy elements' by next to nothing, and Bi's in Bi₂Se₃ by over half."], "caution": "Some of these results are doubtful; see the notes after them.", "structure": {"cell": {"a": 16.87, "b": 4.753, "c": 6.655, "beta": 99.62}, "sites": [["Ca", "4i", 0.1198, 0, 0.1585], ["Pd", "4i", 0.0679, 0, 0.6491], ["Pd", "4i", 0.2959, 0, 0.1008], ["Pd", "4i", 0.3673, 0, 0.5094], ["Bi", "4i", 0.2304, 0, 0.6971], ["Bi", "4i", 0.4837, 0, 0.2303]], "relaxed_in": "r²SCAN", "starting_structure": "a calculated one from the Alexandria database"}, "values": {"sites": {"Ca": {"Vzz_1e21_V_per_m2": -1.4, "asymmetry": 0.73, "isotope": "43Ca", "quadrupole_coupling_size_MHz": 1.38, "highest_NQR_line_MHz": 0.279}, "Pd1": {"Vzz_1e21_V_per_m2": -1.59, "asymmetry": 0.87, "isotope": "105Pd", "quadrupole_coupling_size_MHz": 25.4, "highest_NQR_line_MHz": 6.86}, "Pd2": {"Vzz_1e21_V_per_m2": 6.65, "asymmetry": 0.18, "isotope": "105Pd", "quadrupole_coupling_size_MHz": 106, "highest_NQR_line_MHz": 31.6}, "Pd3": {"Vzz_1e21_V_per_m2": 1.79, "asymmetry": 0.57, "isotope": "105Pd", "quadrupole_coupling_size_MHz": 28.6, "highest_NQR_line_MHz": 8.11}, "Bi1": {"Vzz_1e21_V_per_m2": -22.8, "asymmetry": 0.33, "Vzz_axis": "towards a neighbouring Pd", "isotope": "209Bi", "quadrupole_coupling_size_MHz": 232, "highest_NQR_line_MHz": 38.4}, "Bi2": {"Vzz_1e21_V_per_m2": 37.9, "asymmetry": 0.75, "Vzz_axis": "along c", "isotope": "209Bi", "quadrupole_coupling_size_MHz": 386, "highest_NQR_line_MHz": 61.4}}}, "ground_state": {"method": "r²SCAN", "program": "our DFT code", "energy_above_hull_meV_per_atom": 19, "magnetic_order": "none"}, "notes_on_the_results": {"notes": ["By Löwdin's projections, Bi1's p orbital along the axis of Vzz holds 1.20 electrons, and the two across it 1.09 each on average; Bi2's p orbital along the axis of Vzz holds 1.01 electrons, and the two across it 1.23 each on average. These counts move charge from anions to cations, so they compare only between sites with like neighbours, and to about 0.03 electron. In our tests such counts followed large changes of a gradient, but not always those of about 10%.", "The gradient at Pd1, Pd2 and Pd3 is what is left of large parts that cancel. In our repeats of gradients over 0.3 × 10²¹ V/m² that passed our other checks, our DFT code's and VASP's sizes differed by over a quarter at 3 of 36 sites of Pd and 12 of 55 of Pt.", "At Ca, Pd1, Pd2 and Pd3, a coarser mesh of k-points may change the gradient by up to a quarter, or by 0.04 × 10²¹ V/m² where it is small.", "Where the asymmetry is near 1, Vzz's sign and axis say little."]}, "run_times": {"this_property": ["Our DFT code, r²SCAN single point with electric field gradients, 2 runs (12 atoms, 800 eV cutoff): 46 s (360 k-points) and 2.1 min (756 k-points) on 16 vCPUs (AMD EPYC).", "Our DFT code, r²SCAN single point (12 atoms, 360 k-points): 21 s on 16 vCPUs (AMD EPYC).", "Together these used 51 vCPU-minutes."]}}